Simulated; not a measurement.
{"formula": "Ba4CaS5", "space_group": "R-3m", "property": "Bader charges", "method": {"name": "r²SCAN+rVV10, with Bader's analysis of the density", "program": "our DFT code", "known_error": "In our tests on over 100 crystals, our DFT code's and VASP's mean charges of an element differed by 0.01 e in the median, and by about 0.3 e at most, in perchlorates, where our DFT code's match a calculation with all the electrons."}, "notes": ["A Bader charge is not an oxidation state: in a salt it's usually smaller, and in an alloy it also counts how the atoms share the space.", "Our own script averages the atoms' charges, and gives any maximum of the density on a bond between two like atoms of a non-metal or metalloid to those atoms.", "The remaining notes are on the crystal's structure and ground state.", "The gap in r²SCAN+rVV10 is typically 20 to 30% too narrow, by our tests."], "structure": {"cell": {"a": 4.413, "c": 54.338}, "sites": [["Ba", "6c", 0, 0, 0.2014], ["Ba", "6c", 0, 0, 0.3959], ["Ca", "3a", 0, 0, 0], ["S", "3b", 0, 0, 0.5], ["S", "6c", 0, 0, 0.0973], ["S", "6c", 0, 0, 0.3054]], "relaxed_in": "r²SCAN+rVV10", "starting_structure": "a calculated one from the Alexandria database"}, "values": {"mean_charges_e": {"Ba": 1.45, "Ca": 1.55, "S": -1.47}, "mean_basin_volumes_Å3": {"Ba": 27.2, "Ca": 14.6, "S": 36.4}}, "ground_state": {"method": "r²SCAN+rVV10", "program": "our DFT code", "energy_above_hull_meV_per_atom": 33, "magnetic_order": "none"}, "run_times": {"this_property": ["Our DFT code, r²SCAN+rVV10 single point with Bader charges (10 atoms, 169 k-points): 22 s on 4 vCPUs (AMD EPYC)."]}}